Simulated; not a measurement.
{"formula": "RbF", "space_group": "Fm-3m", "property": "the elastic constants, and the bulk, shear and Young's moduli", "method": {"name": "small strains, starting from the crystal as relaxed in r²SCAN", "program": "our DFT code", "run_in": "r²SCAN", "as_run": ["Our DFT code strained the relaxed crystal, in r²SCAN."], "in_general": "The cell is strained slightly along each independent direction, its atoms are relaxed, and the elastic constants are read from the stresses, in the ground state's own method and magnetic order. The moduli are Hill's means for a dense polycrystal at 0 K. They say how a perfect crystal gives at first, and nothing of when it yields or breaks. Our DFT code, VASP or ABINIT gives the forces and stresses, and our own scripts fit the constants to them. Outside our DFT code they also relax the atoms, and they correct VASP's stress for its cutoff."}, "notes": ["Our DFT code strained the relaxed crystal, in r²SCAN."], "values": {"bulk_modulus_in_GPa": 30, "shear_modulus_in_GPa": 14, "Young's_modulus_in_GPa": 37}, "structure": {"cell": {"a": 5.636}, "sites": [["Rb", "4a", 0, 0, 0], ["F", "4b", 0.5, 0.5, 0.5]], "relaxed_in": "r²SCAN", "starting_structure": "a measured one from the Crystallography Open Database"}, "notes_on_the_results": {"notes": ["Elastic constants in GPa (atoms relaxed under strains of about 1%): C₁₁ = 64.8, C₁₂ = 13.0, C₄₄ = 9.2.", "A polycrystal, by Hill's mean: bulk modulus 30.3 GPa, shear modulus 14.1 GPa, Young's modulus 36.7 GPa, Poisson's ratio 0.30."]}, "run_times": {"this_calculation": ["Our DFT code, r²SCAN relaxation in a fixed cell for the elastic constants, 2 runs (2 atoms, 432 k-points, 1 step): 2 s each on 4 vCPUs (Intel Xeon)."]}}